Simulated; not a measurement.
{"material": "TaC on BAs(001)", "family": "semiconductors under one contact", "design": {"semiconductor": "BAs", "face": "(001)", "contact": "TaC"}, "name": "TaC on BAs(001)", "semiconductor": "BAs", "semiconductor_face": "(001)", "contact": "TaC", "contact_structure": "rock salt", "contact_space_group": "Fm-3m", "spin": "none, so any magnetic order is left out", "terminating_element": null, "segregated_element": null, "method": "Periodic cells of alternating semiconductor and contact, each with two interfaces and its own orientation of the contact, which takes the strain. The learned potential PET-MAD chose each cell's endings and arrangement. Our DFT code then relaxed all but the semiconductor's middle in r²SCAN (PAW, 480 eV). A barrier joins r²SCAN's Fermi level to the bulk's HSE06 band edges through the electrostatic potential in that middle, with spin–orbit coupling in the valence edge. It and the interface energy are means of the cell's two interfaces. The interface energy is against the bulk semiconductor and the strained contact, whose strain energy is the learned potential's, at the chemical potentials given, which are in the middle of any range that is left free, and against the pure element for any added atoms. That with no reservoir has each cell at the potentials that favour it least, of those that the two crystals allow. A relaxation has settled once its forces are under 0.12 eV/Å and the next step promises under 0.03 eV, or once they are under 0.35 eV/Å and two steps have gained under 0.03 eV.", "check_against_measurements": {"summary": "The calculated electron barriers were compared with 84 published values, for cleanly laid metals and a few silicides on 16 semiconductors, and their difference between two semiconductors under one contact was 0.42 eV off (root mean square), or 0.38 eV without two partly finished cases. Diamond, SiC, GaN and ZnO were then set aside, as their barriers had been 0.6 to 1.2 eV off in separate checks of changing the contact, and on the other eleven it was 0.30 eV off, against 0.58 eV for predicting none, with barriers that were 0.16 eV too low on average, and nearly 0.4 eV on ZnS, ZnTe and CdTe. The difference between two contacts on one III–V crystal was worse than predicting none, and so was that between two nitrides or other such compounds on Si or Ge. On Ge, counting a later comparison, six of the seven contacts that were calculated under 0.35 eV measure 0.49 to 0.60. The ordered alloys, InAs, GaSb, AlSb, AlP, BP, BAs, BeTe, CdSe, the polar faces of CdS, compound contacts on any of these but Si and Ge, hole barriers, interface energies and the effect of changing the face are unchecked.", "properties": {"electron barrier": {"bar": "missed, with an error in a change of 0.42 eV, against a bar of 0.40 and 1.50 for predicting no change, once two partly finished cases are counted", "least_change_taken_as_resolved": "0.45 eV"}}, "failed": {"a barrier's change between two contacts on one III–V crystal": "an error in a change of 0.22 eV, against a bar of 0.40 and 0.17 for predicting no change", "a barrier's change between two nitrides or other such compounds on Si or Ge": "an error in a change of 0.36 eV, against a bar of 0.40 and 0.26 for predicting no change"}}, "notes": ["with one cell, the barrier is that of the arrangement found, and another search could give a different one", "arsenic's chemical potential is against its layers as r²SCAN relaxed them, which lie much further apart than in grey arsenic", "every interface is clean and at 0 K; the search lets the outer 3 to 4 Å of each crystal mix, which for a reactive metal can take up most or all of the contact, as that may be only 11 Å thick", "the search is short and can miss the lowest arrangement, and the barriers have no image lowering or band bending", "the k-mesh is shifted to leave out the zone's centre, so states at a band's very edge aren't sampled; a negative barrier means that the Fermi level lies in the band, and its size is rough", "VASP supplied the band edges' small steps from the k-mesh to the true extrema, and the spin–orbit shift"], "electron_barrier_eV": 1.2, "hole_barrier_eV": 0.56, "hse06_band_gap_eV": 1.76, "interface_energy_J_per_m2": 2.0, "interface_energy_with_no_reservoir_J_per_m2": 2.59, "values_are": "means over the cells", "cells_without_a_result": 0, "barrier_standard_error_eV": 0.14, "barrier_standard_error_is": "from the 0.14 eV by which such a contact's cells usually scatter", "chemical_potentials_against_the_elements_eV": {"B": -0.1, "As": -0.1, "Ta": -0.74, "C": -0.74}, "cells": [{"contact_face": "(110)", "contact_strains_percent": [1.8, -4.0], "area_angstrom2": 68.7, "formula": "C34As48B54Ta40", "electron_barrier_eV": 1.2, "hole_barrier_eV": 0.56, "interface_energy_J_per_m2": 2.0, "rough_electron_barriers_at_the_semiconductors_upper_and_lower_faces_from_the_field_in_its_middle_eV": [1.26, 1.13], "k_mesh": [4, 4, 1], "largest_force_eV_per_angstrom": 0.1, "relaxation_settled": true, "thickest_mixed_layer_angstrom": 0.0, "contact_atoms": 74, "contact_atoms_over_3.6_angstrom_from_the_semiconductors": 36, "structure_from_the_learned_potential": {"lattice_angstrom": [[3.384, 6.769, 0.0], [-6.769, 6.769, 0.0], [0.013, 3.619, 32.65]], "species": ["C", "C", "C", "C", "Ta", "Ta", "Ta", "Ta", "C", "Ta", "Ta", "Ta", "C", "C", "C", "C", "Ta", "Ta", "C", "Ta", "Ta", "Ta", "Ta", "C", "C", "Ta", "Ta", "B", "B", "B", "B", "B", "B", "As", "As", "As", "As", "As", "As", "B", "B", "B", "B", "B", "B", "As", "As", "As", "As", "As", "As", "B", "B", "B", "B", "B", "B", "As", "As", "As", "As", "As", "As", "B", "B", "B", "B", "B", "B", "As", "As", "As", "As", "As", "As", "B", "B", "B", "B", "B", "B", "As", "As", "As", "As", "As", "As", "B", "B", "B", "B", "B", "B", "As", "As", "As", "As", "As", "As", "B", "B", "B", "B", "B", "B", "As", "As", "As", "As", "As", "As", "B", "B", "B", "B", "B", "B", "As", "As", "As", "As", "As", "As", "B", "B", "B", "B", "B", "B", "C", "Ta", "Ta", "Ta", "C", "Ta", "Ta", "C", "C", "Ta", "Ta", "Ta", "C", "Ta", "C", "Ta", "C", "Ta", "Ta", "Ta", "C", "C", "Ta", "Ta", "C", "C", "C", "Ta", "C", "Ta", "C", "Ta", "C", "Ta", "C", "Ta", "C", "Ta", "C", "Ta", "C", "Ta", "C", "Ta", "C", "Ta", "C"], "cartesian_positions_angstrom": [[-5.923, 8.109, -14.588], [-3.171, 9.468, -14.612], [-1.06, 5.444, -14.587], [-3.815, 4.071, -14.597], [-4.857, 6.088, -14.624], [-2.101, 7.418, -14.615], [-4.22, 11.53, -14.57], [0.613, 8.804, -14.557], [1.592, 6.784, -14.501], [-0.109, 3.416, -14.516], [-4.567, 8.786, -13.088], [-2.427, 4.761, -13.082], [-3.483, 6.772, -13.069], [-0.769, 8.153, -12.986], [-2.824, 12.177, -12.992], [-1.43, 2.75, -12.908], [-1.811, 10.118, -12.92], [0.298, 6.127, -12.893], [1.22, 4.031, -12.88], [-0.457, 0.722, -12.838], [-4.786, 6.089, -11.576], [-2.111, 7.384, -11.546], [-4.076, 11.417, -11.499], [-3.15, 9.364, -11.481], [-3.915, 4.098, -11.473], [0.504, 8.947, -11.45], [-0.155, 3.435, -11.294], [-5.791, 8.136, -11.072], [1.621, 6.796, -11.058], [-4.113, 8.429, -10.708], [-2.817, 4.782, -10.699], [3.243, 6.855, -10.348], [0.038, 6.791, -10.33], [0.008, 5.081, -9.132], [-0.087, 1.785, -9.059], [-3.347, 11.833, -9.042], [-0.022, 8.501, -8.969], [-3.286, 5.459, -8.816], [-3.426, 7.976, -8.807], [1.697, 5.102, -7.854], [-1.701, 11.85, -7.798], [-1.677, 8.447, -7.77], [1.644, 8.458, -7.773], [-5.181, 8.397, -7.762], [-1.579, 5.144, -7.735], [-5.066, 10.156, -6.646], [-1.699, 10.155, -6.612], [-1.688, 3.403, -6.607], [1.692, 6.763, -6.592], [-5.142, 6.746, -6.533], [-1.626, 6.788, -6.51], [-6.804, 6.751, -5.353], [0.012, 3.386, -5.409], [0.039, 6.783, -5.343], [-3.384, 3.394, -5.4], [-3.389, 6.77, -5.385], [-3.394, 10.155, -5.406], [-0.002, 1.697, -4.192], [0.009, 5.072, -4.187], [0.012, 8.478, -4.18], [-3.387, 5.079, -4.191], [-3.386, 8.466, -4.195], [-3.396, 11.833, -4.182], [-5.077, 5.077, -2.992], [-5.077, 8.461, -2.992], [1.692, 5.077, -2.992], [-1.692, 1.692, -2.992], [-1.692, 5.077, -2.992], [-1.692, 8.461, -2.992], [-5.077, 6.769, -1.795], [-5.077, 10.154, -1.795], [1.692, 6.769, -1.795], [-1.692, 3.384, -1.795], [-1.692, 6.769, -1.795], [-1.692, 10.154, -1.795], [-3.384, 3.384, -0.598], [-3.384, 6.769, -0.598], [-3.384, 10.154, -0.598], [-6.769, 6.769, -0.598], [0.0, 3.384, -0.598], [0.0, 6.769, -0.598], [-3.384, 5.077, 0.598], [-3.384, 8.461, 0.598], [-3.384, 11.846, 0.598], [0.0, 1.692, 0.598], [0.0, 5.077, 0.598], [0.0, 8.461, 0.598], [-1.692, 1.692, 1.795], [-1.692, 5.077, 1.795], [-1.692, 8.461, 1.795], [-5.077, 5.077, 1.795], [-5.077, 8.461, 1.795], [1.692, 5.077, 1.795], [-1.692, 3.384, 2.992], [-1.692, 6.769, 2.992], [-1.692, 10.154, 2.992], [-5.077, 6.769, 2.992], [-5.077, 10.154, 2.992], [1.692, 6.769, 2.992], [-6.77, 6.761, 4.19], [0.0, 3.388, 4.188], [-0.003, 6.777, 4.18], [-3.386, 3.379, 4.187], [-3.392, 6.774, 4.189], [-3.375, 10.142, 4.185], [-0.001, 1.688, 5.378], [-0.014, 5.102, 5.377], [-0.018, 8.453, 5.394], [-3.377, 5.077, 5.366], [-3.382, 8.465, 5.408], [-3.368, 11.822, 5.388], [1.688, 5.056, 6.525], [-5.094, 8.467, 6.575], [-1.692, 1.762, 6.572], [-1.716, 5.059, 6.577], [-1.656, 11.813, 6.577], [-1.698, 8.421, 6.622], [-4.967, 6.738, 7.686], [1.723, 6.835, 7.758], [-1.754, 3.436, 7.786], [1.541, 3.415, 7.819], [-1.619, 10.093, 7.841], [-1.639, 6.677, 7.923], [-3.452, 10.266, 8.698], [-3.361, 6.333, 9.07], [0.125, 6.551, 9.104], [-0.49, 0.937, 9.338], [0.582, 2.186, 9.768], [1.204, 7.731, 9.835], [-4.028, 5.134, 9.941], [-0.343, 4.213, 9.976], [0.17, 9.93, 9.991], [-2.571, 8.455, 10.181], [-3.468, 10.396, 10.181], [2.298, 5.568, 10.212], [-5.216, 6.979, 10.249], [-1.772, 3.65, 11.513], [-1.092, 9.051, 11.544], [-0.082, 6.992, 11.57], [-0.85, 1.575, 11.609], [-2.043, 11.114, 11.638], [0.908, 4.94, 11.642], [-4.92, 9.667, 11.664], [-3.825, 7.724, 11.7], [-2.781, 5.69, 11.72], [-3.166, 13.058, 11.746], [0.254, 9.727, 13.153], [-0.464, 4.309, 13.172], [-2.414, 8.372, 13.224], [1.222, 7.677, 13.201], [-3.471, 10.387, 13.237], [2.236, 5.635, 13.271], [-5.173, 7.028, 13.285], [-4.104, 5.008, 13.26], [0.518, 2.26, 13.258], [-1.41, 6.353, 13.256], [-0.804, 1.602, 14.85], [-3.79, 7.706, 14.857], [-2.772, 5.657, 14.863], [0.878, 4.958, 14.855], [-4.846, 9.721, 14.842], [-1.076, 9.063, 14.837], [-0.09, 7.016, 14.85], [-3.161, 13.099, 14.867], [-2.1, 11.079, 14.83], [-1.796, 3.625, 14.822], [-0.462, 4.298, 16.483], [-3.476, 10.405, 16.436], [-2.44, 8.375, 16.446], [1.245, 7.682, 16.477], [2.241, 5.66, 16.446], [-4.124, 4.997, 16.461], [0.266, 9.72, 16.47], [0.55, 2.26, 16.454], [-5.17, 7.018, 16.471], [-1.432, 6.348, 16.478]]}, "structure_relaxed_in_r2scan": {"lattice_angstrom": [[3.384, 6.769, 0.0], [-6.769, 6.769, 0.0], [-0.047, 3.641, 32.635]], "species": ["C", "C", "C", "C", "Ta", "Ta", "Ta", "Ta", "C", "Ta", "Ta", "Ta", "C", "C", "C", "C", "Ta", "Ta", "C", "Ta", "Ta", "Ta", "Ta", "C", "C", "Ta", "Ta", "B", "B", "B", "B", "B", "B", "As", "As", "As", "As", "As", "As", "B", "B", "B", "B", "B", "B", "As", "As", "As", "As", "As", "As", "B", "B", "B", "B", "B", "B", "As", "As", "As", "As", "As", "As", "B", "B", "B", "B", "B", "B", "As", "As", "As", "As", "As", "As", "B", "B", "B", "B", "B", "B", "As", "As", "As", "As", "As", "As", "B", "B", "B", "B", "B", "B", "As", "As", "As", "As", "As", "As", "B", "B", "B", "B", "B", "B", "As", "As", "As", "As", "As", "As", "B", "B", "B", "B", "B", "B", "As", "As", "As", "As", "As", "As", "B", "B", "B", "B", "B", "B", "C", "Ta", "Ta", "Ta", "C", "Ta", "Ta", "C", "C", "Ta", "Ta", "Ta", "C", "Ta", "C", "Ta", "C", "Ta", "Ta", "Ta", "C", "C", "Ta", "Ta", "C", "C", "C", "Ta", "C", "Ta", "C", "Ta", "C", "Ta", "C", "Ta", "C", "Ta", "C", "Ta", "C", "Ta", "C", "Ta", "C", "Ta", "C"], "cartesian_positions_angstrom": [[-5.86, 8.097, -14.584], [-3.113, 9.439, -14.602], [-1.038, 5.409, -14.589], [-3.761, 4.044, -14.6], [-4.813, 6.037, -14.604], [-2.066, 7.409, -14.608], [-4.162, 11.478, -14.574], [0.644, 8.794, -14.566], [1.627, 6.748, -14.52], [-0.065, 3.396, -14.524], [-4.519, 8.776, -13.102], [-2.372, 4.751, -13.053], [-3.449, 6.754, -13.067], [-0.736, 8.13, -12.994], [-2.766, 12.15, -13.005], [-1.393, 2.721, -12.911], [-1.741, 10.118, -12.938], [0.328, 6.088, -12.924], [1.275, 4.025, -12.89], [-0.421, 0.664, -12.873], [-4.748, 6.076, -11.569], [-2.096, 7.381, -11.535], [-4.008, 11.38, -11.502], [-3.091, 9.349, -11.492], [-3.875, 4.079, -11.464], [0.531, 8.899, -11.467], [-0.088, 3.376, -11.364], [-5.744, 8.109, -11.092], [1.658, 6.772, -11.05], [-4.082, 8.468, -10.707], [-2.802, 4.843, -10.723], [3.305, 6.819, -10.37], [0.082, 6.835, -10.313], [0.023, 5.113, -9.137], [-0.086, 1.734, -9.054], [-3.376, 11.821, -9.01], [-0.018, 8.533, -8.949], [-3.277, 5.418, -8.817], [-3.457, 8.011, -8.797], [1.679, 5.118, -7.837], [-1.701, 11.851, -7.801], [-1.695, 8.439, -7.775], [1.654, 8.448, -7.77], [-5.196, 8.393, -7.755], [-1.569, 5.141, -7.747], [-5.076, 10.158, -6.633], [-1.699, 10.151, -6.61], [-1.678, 3.401, -6.604], [1.683, 6.766, -6.573], [-5.138, 6.742, -6.532], [-1.635, 6.783, -6.516], [-6.805, 6.747, -5.35], [0.007, 3.386, -5.403], [0.027, 6.785, -5.338], [-3.381, 3.391, -5.402], [-3.39, 6.766, -5.384], [-3.393, 10.155, -5.406], [0.0, 1.696, -4.19], [0.008, 5.071, -4.182], [0.01, 8.477, -4.179], [-3.386, 5.077, -4.19], [-3.386, 8.463, -4.196], [-3.394, 11.831, -4.179], [-5.077, 5.077, -2.992], [-5.077, 8.461, -2.992], [1.692, 5.077, -2.992], [-1.692, 1.692, -2.992], [-1.692, 5.077, -2.992], [-1.692, 8.461, -2.992], [-5.077, 6.769, -1.795], [-5.077, 10.154, -1.795], [1.692, 6.769, -1.795], [-1.692, 3.384, -1.795], [-1.692, 6.769, -1.795], [-1.692, 10.154, -1.795], [-3.384, 3.384, -0.598], [-3.384, 6.769, -0.598], [-3.384, 10.154, -0.598], [-6.769, 6.769, -0.598], [0.0, 3.384, -0.598], [0.0, 6.769, -0.598], [-3.384, 5.077, 0.598], [-3.384, 8.461, 0.598], [-3.384, 11.846, 0.598], [0.0, 1.692, 0.598], [0.0, 5.077, 0.598], [0.0, 8.461, 0.598], [-1.692, 1.692, 1.795], [-1.692, 5.077, 1.795], [-1.692, 8.461, 1.795], [-5.077, 5.077, 1.795], [-5.077, 8.461, 1.795], [1.692, 5.077, 1.795], [-1.692, 3.384, 2.992], [-1.692, 6.769, 2.992], [-1.692, 10.154, 2.992], [-5.077, 6.769, 2.992], [-5.077, 10.154, 2.992], [1.692, 6.769, 2.992], [-6.775, 6.754, 4.19], [-0.002, 3.383, 4.189], [-0.001, 6.78, 4.186], [-3.381, 3.387, 4.181], [-3.388, 6.782, 4.18], [-3.377, 10.143, 4.181], [-0.014, 1.68, 5.377], [-0.016, 5.096, 5.383], [-0.014, 8.468, 5.396], [-3.37, 5.089, 5.355], [-3.381, 8.469, 5.396], [-3.365, 11.814, 5.393], [1.687, 5.03, 6.539], [-5.096, 8.456, 6.554], [-1.699, 1.764, 6.592], [-1.722, 5.072, 6.587], [-1.637, 11.807, 6.559], [-1.699, 8.442, 6.623], [-4.968, 6.732, 7.683], [1.692, 6.818, 7.766], [-1.729, 3.441, 7.82], [1.579, 3.372, 7.79], [-1.618, 10.124, 7.812], [-1.642, 6.712, 7.897], [-3.433, 10.306, 8.717], [-3.377, 6.39, 9.053], [0.101, 6.489, 9.121], [-0.512, 0.924, 9.376], [0.582, 2.193, 9.803], [1.167, 7.695, 9.861], [-3.995, 5.15, 9.946], [-0.342, 4.218, 10.073], [0.123, 9.918, 10.074], [-2.621, 8.467, 10.204], [-3.48, 10.385, 10.206], [2.337, 5.542, 10.201], [-5.231, 6.984, 10.24], [-1.788, 3.638, 11.543], [-1.134, 9.025, 11.58], [-0.103, 6.972, 11.595], [-0.872, 1.587, 11.625], [-2.097, 11.085, 11.716], [0.917, 4.955, 11.656], [-4.916, 9.67, 11.689], [-3.826, 7.7, 11.728], [-2.792, 5.655, 11.735], [-3.18, 13.054, 11.752], [0.227, 9.736, 13.188], [-0.475, 4.295, 13.217], [-2.435, 8.375, 13.247], [1.21, 7.681, 13.219], [-3.49, 10.39, 13.26], [2.227, 5.622, 13.269], [-5.193, 7.017, 13.296], [-4.119, 5.005, 13.268], [0.508, 2.249, 13.271], [-1.436, 6.342, 13.269], [-0.788, 1.59, 14.852], [-3.816, 7.691, 14.858], [-2.819, 5.665, 14.868], [0.869, 4.958, 14.841], [-4.824, 9.718, 14.857], [-1.099, 9.049, 14.842], [-0.107, 6.99, 14.866], [-3.168, 13.097, 14.856], [-2.119, 11.081, 14.855], [-1.811, 3.621, 14.837], [-0.429, 4.296, 16.465], [-3.49, 10.396, 16.456], [-2.474, 8.383, 16.437], [1.228, 7.68, 16.467], [2.243, 5.636, 16.434], [-4.149, 4.99, 16.466], [0.239, 9.7, 16.468], [0.544, 2.259, 16.451], [-5.225, 7.022, 16.465], [-1.448, 6.332, 16.473]]}}], "notes_on_the_results": {"notes": ["the search could add or remove atoms at the chemical potentials given, as if from a reservoir, and the interface energy includes what that gained; had the two crystals been their only source, with pure elements left over, the same cells would give 2.59 J/m², or less if those elements reacted in turn"]}, "run_times": ["structure search with the learned potential PET-MAD, 2 runs (143 to 176 atoms): 612 to 1,530 s each on 16 vCPUs (AMD EPYC, Intel Xeon).", "r²SCAN relaxation in our DFT code (176 atoms): 336 s on 16 vCPUs (AMD EPYC).", "r²SCAN single point in our DFT code (176 atoms): 1,244 s on 16 vCPUs (Intel Xeon)."]}